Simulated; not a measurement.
{"formula": "CrRh2Zn", "space_group": "Fm-3m", "property": "magnetocrystalline anisotropy and orbital moments", "method": {"name": "r²SCAN with spin–orbit coupling, in the projected form, by second variation, summed by tetrahedra", "program": "dft", "known_error": "On 20 ferromagnetic metals in our tests, given their measured structures and orders, it had the measured easy direction for 16 and the anisotropy constant within a factor of two for 10, but another order can reverse its sign. r²SCAN has no unique form for spins that can tilt. On 60 random magnets with small cells, in the DFT code but with smearing, older PAW data and coarser k-meshes, the spin–orbit part in its multicollinear form, which we trust less, differed from the projected form's by a median of 21%, and had the other sign for 6. In the projected form, second variation came within 10% of self-consistent runs for 56 of the 58 of those that had both."}, "notes": ["The anisotropy is for 0 K, and includes the dipolar energy. We haven't tested the orbital moments against measurements.", "The remaining notes are on the crystal's structure and ground state.", "r²SCAN can give a metal moments that are too large, or that the real one lacks, and can choose the wrong order."], "values": {"anisotropy_constant_MJ_per_m3": 0.11, "anisotropy_energy_meV_per_magnetic_atom": 0.038, "easy_axis": "c", "direction_is_clear_of_the_k_point_error": false, "orbital_moments_μB": {"spins along c": {"Cr": -0.003}, "spins along a": {"Cr": -0.002}}}, "structure": {"cell": {"a": 5.983}, "sites": [["Cr", "4a", 0, 0, 0], ["Rh", "8c", 0.25, 0.25, 0.25], ["Zn", "4b", 0.5, 0.5, 0.5]], "relaxed_in": "r²SCAN", "starting_structure": "a calculated one from the Alexandria database"}, "ground_state": {"method": "r²SCAN", "program": "dft", "energy_above_hull_meV_per_atom": 0, "magnetic_order": "antiferromagnetic"}, "notes_on_the_results": {"notes": ["In the calculated order, spins are opposed in 2/3 of the Cr–Cr pairs at 4.23 Å and in 1/3 at 5.98 Å. The real crystal's pattern can be another.", "Spin–orbit coupling is added to the collinear state by second variation. In r²SCAN the spin moments within atomic spheres are Cr ±2.61 μB.", "The easy axis comes out as c. Spins at right angles to it, along a, cost 0.0380 meV per magnetic atom more, so K = 0.114 MJ/m³, to within about 0.061 from the k-points and how they are summed. K is too near its error, so which direction is easier isn't settled. The order has less symmetry than the crystal, and this is for the domain whose spins are reversed by the shortest step along c and kept by that along a.", "In meV per magnetic atom, the energy along a less that along c is made of +0.0383 from spin–orbit coupling in second variation with smearing, −0.0089 from removing the smearing and +0.0086 from the dipolar fields between the atoms (without a sample's shape). Half the change in each element's spin–orbit energy is Cr +0.0011, Rh +0.0273, Zn +0.0053. That splits what two elements cause together equally between them, and would add up to the first part if second order were exact.", "Orbital moments are means over a site's atoms, projected on orthogonalised (Löwdin) atomic orbitals, in second variation, and positive where parallel to the atom's spin.", "The dipolar part is summed over the spin density of the run without spin–orbit coupling. It leaves out each atom's field on itself, taking an atom to be all the points that lie nearest to it. With touching spheres as the atoms, it would be +0.0087 meV per magnetic atom, in place of +0.0086.", "In its projected form, r²SCAN sees the spin density only along the direction that is being tested, so a tilt of the spins away from that direction has no exchange field.", "The finest k-mesh has 1,960 points. The directions' energies are summed on it by tetrahedra, which have no smearing but converge more slowly with the k-mesh. The density, the spin and orbital moments and the elements' shares have a Gaussian smearing of 0.1 eV. The PAW data and the cutoff, of 528 eV, are the defaults of the DFT code."]}, "run_times": {"this_property": ["r²SCAN single point (16 atoms, 245 k-points, spin-polarised): 80 s on 4 vCPUs (Intel Xeon).", "NumPy and SciPy, dipolar sum over the spin density: 18 s on 4 vCPUs (Intel Xeon).", "r²SCAN single point with force-theorem magnetic anisotropy, continued from the converged state (16 atoms, 245 k-points, 1,960-point k-mesh for the non-self-consistent bands, spin-polarised): 15 min on 4 vCPUs (Intel Xeon).", "Together these used 68 vCPU-minutes."]}}